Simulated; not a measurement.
{"fragment": "Rh(PF3)2", "formula": "RhP2F6", "face": "Rh(211)", "about": "Part of a network of reactions for the thermal atomic layer deposition of Rh on itself. The slab was cut from the crystal at rev-vdW-DF2's lattice (a = 3.811 Å), and is 8.4 Å thick, with its lowest 50% of atoms held. It has (111) terraces three atoms wide, between (100) steps. In rev-vdW-DF2's tests of this slab with Cl, CO and an adatom, a finer k-mesh than the energies' moved an energy of adsorption by up to 0.02 eV (1.3%), a wider cell (where the site was the same) by 0.006 eV (0.4%), and more held layers by 0.03 eV (1.7%), where the percentages are of those energies' mean size. The clean slab has no moment in rev-vdW-DF2, but r²SCAN+rVV10 has a magnetic state that is 2 meV an atom lower, which isn't used.", "method": "Plane-wave PAW DFT. rev-vdW-DF2 made the structures and vibrations, from starts that learned potentials proposed, and r²SCAN+rVV10, optB88-vdW and RPBE are single points on those structures. optB88-vdW is close kin to rev-vdW-DF2, so their agreement shows little, and RPBE has no dispersion, so it binds large fragments too weakly. A star marks what is adsorbed. Each fragment is alone in its cell on a clean face, where a film that grows is crowded and rough. Energies are electronic, with no zero-point energy unless they say so. The slab is Rh72, with its lowest 36 atoms held, in a cell of 1.07 nm² by 25 Å, with a dipole correction. Its k-mesh is 2×2 shifted for structures and 3×3 for energies, which are extrapolated from a Gaussian smearing of 0.2 eV. Each energy had a search for lower electronic states. rev-vdW-DF2's also tested for a magnet, and the other methods have spin only where it found one. Free molecules and solids were relaxed in rev-vdW-DF2 too, in cells and meshes of their own, and each method has one cutoff for them and the slab. Atoms count as bonded within 1.22 times the sum of their covalent radii plus 0.1 Å, and hollows of different stacking aren't told apart. Wavenumbers are with the slab held still, so by the reduced mass the stretch of a bond to one of its atoms is too low, by up to about half where that atom is much the lighter.", "search": "The learned potential PET-MAD relaxed 112 starts, which were made by docking it at random sites. It then tried 96 changes to the lowest. Another learned potential relaxed 144 more starts. DFT relaxed 5 of the proposed structures.", "known_errors": ["Against 9 binding energies of H, O and small molecules on Ru, Rh and Ir, derived from measurements, the mean absolute error was 0.33 eV (29% of the mean size) in rev-vdW-DF2, 0.49 (43%) in r²SCAN+rVV10, 0.33 (29%) in optB88-vdW and 0.29 (25%) in RPBE. In rev-vdW-DF2, all of them were too strong. RPBE's error is mostly that of NH₃ and two alkanes, which it binds too weakly or not at all. In rev-vdW-DF2, 7 differences between them of over 0.2 eV (0.61 on average) were 25% off, and 100% had the right sign. So rev-vdW-DF2 missed our pass mark (0.2 eV and 25%, with differences under 50% off and 85% right in sign). Trends between faces are barely tested. No measured case had a halogen, a precursor or a large ligand, or was on Mo or a compound.", "In all 26 whole reactions that were checked against tabulated enthalpies (of metal halides, carbonyls and RuO₄), all four methods put the way from the gaseous precursor to the film too far uphill, by a mean 1.6 to 1.9 eV a molecule (47% to 57% of the mean size). Their spread doesn't show this error, and how it's shared among the steps is unknown.", "A random 75 early fragments were searched again, about three times as hard and from another seed. In rev-vdW-DF2 that found a state over 0.1 eV lower (3% of a mean formation energy) in 6 of them, by at most 0.8 eV. The larger ones among them had had about 50 to 65 starts on PET-MAD, where later ones have 112."], "first_starts_that_became_something_else_on_PET-MAD": {"Rh(PF2)(PF3)* + F*": 22, "Rh(PF2)F(PF3)*": 11, "Rh(PF3)* + PF3*": 3, "Rh(PF2)* + PF3* + F*": 2, "others": 4}, "formation_energy_eV": {"reaction": "Rh(solid) + 6 HF(g) + 2 PH3(g) → Rh(PF3)2* + 6 H2(g)", "rev-vdW-DF2": -5.91, "r²SCAN+rVV10": -6.75, "optB88-vdW": -6.24, "RPBE": -3.97, "range": "2.78 eV, 49% of their mean size (0.84 eV without RPBE)", "signs": "agree"}, "in_rev-vdW-DF2": {"bonded": "Rh to 5 Rh", "bonds_to_the_slab_Å": {"Rh1–Rh(s)": [2.62, 2.63, 2.72, 2.74, 2.74]}, "own_bonds_Å": {"Rh1–P3": 2.18, "F2–P3": 1.58, "P3–F4": 1.58, "P3–F5": 1.58, "Rh1–P7": 2.18, "F6–P7": 1.58, "P7–F8": 1.58, "P7–F9": 1.58}, "bader_charge_e": -0.09, "bader_charges_e": {"Rh1": -0.14, "F2": -0.79, "P3": 2.42, "F4": -0.8, "F5": -0.81, "F6": -0.79, "P7": 2.43, "F8": -0.81, "F9": -0.79}, "work_function_eV": {"clean": 5.15, "with_it": 5.48}, "d_band_centre_of_the_bonded_atoms_when_clean_eV": -1.76, "largest_move_of_a_slab_atom_Å": 0.05, "wavenumbers_cm-1": "18 24 30 36 41 70 81 114 119 168 177 197 212 260 284 334 341 350 362 481 495 785 799 807 811 822 842", "structure_Å": "Rh1 0.00 0.00 0.87; F2 1.79 -0.15 3.53; P3 1.21 -1.04 2.36; F4 0.54 -2.15 3.27; F5 2.55 -1.81 2.03; F6 -0.14 2.35 3.08; P7 -1.00 1.26 2.34; F8 -2.25 2.18 2.02; F9 -1.59 0.55 3.62; Rh(s) -1.03 0.90 -1.37; Rh(s) 1.08 -0.83 -1.38; Rh(s) 1.41 1.73 -0.67; Rh(s) -2.46 -0.87 0.03; Rh(s) -0.36 -2.58 0.03"}, "doubts": ["Some of these results are doubtful; see the notes after them."], "notes_on_the_results": {"doubts": ["In DFT 2 of its 5 starts didn't stay whole, and the lowest of those became Rh(PF3)* + PF3*, so this minimum may be a high and short-lived one, whose energy is no guide to how strongly the face binds it."]}, "run_times": ["a search for a fragment's poses with the learned potential PET-MAD (81 atoms): 667 s on 16 vCPUs (AMD EPYC).", "relaxations with a learned potential, and not DFT (81 atoms): 34 s on one shared H100.", "rev-vdW-DF2 relaxation of a slab, 6 runs (72 to 81 atoms): 34 to 810 s each on 16 vCPUs (AMD EPYC, Intel Xeon).", "rev-vdW-DF2 single point on a slab, with a search for lower electronic states, 3 runs (72 to 81 atoms): 25 to 508 s each on 16 vCPUs (AMD EPYC, Intel Xeon).", "r²SCAN+rVV10 single point on a slab, with a search for lower electronic states, 2 runs (72 to 81 atoms): 122 to 140 s each on 16 vCPUs (AMD EPYC).", "optB88-vdW single point on a slab, with a search for lower electronic states, 2 runs (72 to 81 atoms): 38 to 122 s each on 16 vCPUs (AMD EPYC, Intel Xeon).", "RPBE single point on a slab, with a search for lower electronic states, 2 runs (72 to 81 atoms): 29 to 41 s each on 16 vCPUs (AMD EPYC).", "rev-vdW-DF2 force constants of an adsorbate by finite differences in the DFT code, 2 runs (81 atoms): 720 to 1,605 s each on 16 vCPUs (Intel Xeon)."]}